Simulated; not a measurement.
{"formula": "RbCeSn2Cl8", "space_group": "C2/m", "property": "electric field gradients and quadrupole couplings", "method": {"name": "r²SCAN+U (U = 1 eV on Ce)", "program": "dft", "known_error": "In our tests on 74 crystals, none a known magnet or with a U, 83 quadrupole couplings lay typically 10% from the measured ones, but small ones can be far off, and in four salts with nearly degenerate d orbitals Fe's Mössbauer splittings were mostly 1.6 to 3 times too large."}, "notes": ["The gradients are for atoms at rest. Vzz is the tensor's principal value of largest size. A coupling is the size of eQVzz/h, for the isotope's tabulated quadrupole moment Q (Stone, IAEA, INDC(NDS)-0833, 2021). A site's number counts its element's sites in the structure's order.", "Spin–orbit coupling is left out, which can move the gradients at and beside Ce and Sn. In our tests it moved some heavy elements' by next to nothing, and Bi's in Bi₂Se₃ by over half.", "The gradients are those of the magnetic state, whose order, uneven filling of the orbitals or slight distortion can give a site a gradient or an asymmetry that the structure's symmetry forbids. Where it makes a site's atoms differ, the largest is given. An NQR line leaves out the hyperfine field of that order, which would split it.", "The remaining notes are on the crystal's structure and ground state.", "In our tests on UO₂, CeO₂ and CeF₃, the gap in r²SCAN+U was about 1 to 3 eV too narrow (against the measured gaps in Chen and Kaltsoyannis, J. Phys. Chem. C 126, 11426, 2022; Lukens et al., Chemical Science, 2023; and Itoh et al., Journal of Luminescence, 2009).", "r²SCAN+U can choose the wrong magnetic order, or give one to a crystal that really has none."], "caution": "Some of these results are doubtful; see the notes after them.", "values": {"sites": {"Rb": {"Vzz_1e21_V_per_m2": -3.63, "asymmetry": 0.38, "isotope": "87Rb", "quadrupole_coupling_size_MHz": 11.7, "highest_NQR_line_MHz": 5.99}, "Ce": {"Vzz_1e21_V_per_m2": null}, "Sn": {"Vzz_1e21_V_per_m2": -16.0, "asymmetry": 0.2}, "Cl1": {"Vzz_1e21_V_per_m2": 10.4, "asymmetry": 0.46, "Vzz_axis": "towards a neighbouring Sn", "isotope": "35Cl", "quadrupole_coupling_size_MHz": 20.6, "highest_NQR_line_MHz": 10.7}, "Cl2": {"Vzz_1e21_V_per_m2": 11.9, "asymmetry": 0.07, "Vzz_axis": "towards a neighbouring Sn", "isotope": "35Cl", "quadrupole_coupling_size_MHz": 23.5, "highest_NQR_line_MHz": 11.8}, "Cl3": {"Vzz_1e21_V_per_m2": 6.81, "asymmetry": 0.43, "Vzz_axis": "at 28° to its shortest bond (to Ce)", "isotope": "35Cl", "quadrupole_coupling_size_MHz": 13.5, "highest_NQR_line_MHz": 6.93}}}, "structure": {"cell": {"a": 9.497, "b": 9.334, "c": 9.435, "beta": 94.64}, "sites": [["Rb", "2a", 0, 0, 0], ["Ce", "2c", 0, 0, 0.5], ["Sn", "4i", 0.5011, 0, 0.7499], ["Cl", "4i", 0.2977, 0, 0.5404], ["Cl", "4i", 0.3229, 0, 0.9312], ["Cl", "8j", 0.0258, 0.1981, 0.2858]], "relaxed_in": "r²SCAN+U (U = 1 eV on Ce)", "starting_structure": "a calculated one from the Alexandria database"}, "ground_state": {"method": "r²SCAN+U", "program": "dft", "energy_above_hull_meV_per_atom": 63, "magnetic_order": "ferromagnetic", "kind_of_order_is_decided_in_this_method": false}, "notes_on_the_results": {"notes": ["In 10²¹ V/m², Vzz comes out as +5.04 (asymmetry 0.95) at Ce. That isn't given as a value, since the f shell may be partly filled, and this calculation can't be relied on for which of its orbitals are filled.", "By Löwdin's projections, Cl1's p orbital along the axis of Vzz holds 1.68 electrons, and the two across it 1.89 each on average; Cl2's p orbital along the axis of Vzz holds 1.68 electrons, and the two across it 1.92 each on average; Cl3's p orbital along the axis of Vzz holds 1.73 electrons, and the two across it 1.89 each on average. These counts move charge from anions to cations, so they compare only between sites with like neighbours, and to about 0.03 electron. In our tests such counts followed large changes of a gradient, but not always those of about 10%.", "Where the asymmetry is near 1, Vzz's sign and axis say little.", "The remaining notes are on the crystal's structure and ground state.", "The magnetic order is undecided, since the lowest states are too close to rank with confidence.", "The electrons with a U may settle in several states, and this is the lowest that a search found in this cell."]}, "run_times": {"this_property": ["r²SCAN+U single point with electric field gradients (12 atoms, 96 k-points, spin-polarised): 40 s on 16 vCPUs (Intel Xeon).", "r²SCAN+U single point (12 atoms, 96 k-points, spin-polarised): 58 s on 16 vCPUs (Intel Xeon).", "Together these used 26 vCPU-minutes."]}}